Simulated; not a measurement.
{"formula": "Zr3RuRh2", "space_group": "P4/mmm", "property": "Bader charges", "method": {"name": "r²SCAN, with Bader's analysis of the density", "program": "our DFT code", "known_error": "In our tests on over 100 crystals, our DFT code's and VASP's mean charges of an element differed by 0.01 e in the median, and by about 0.3 e at most, in perchlorates, where our DFT code's match a calculation with all the electrons."}, "notes": ["A Bader charge is not an oxidation state: in a salt it's usually smaller, and in an alloy it also counts how the atoms share the space.", "Our own script averages the atoms' charges, and gives any maximum of the density on a bond between two like atoms of a non-metal or metalloid to those atoms.", "Electrons between the atoms, as in an electride, count as an atom's unless the density has a maximum there."], "structure": {"cell": {"a": 3.269, "c": 9.841}, "sites": [["Zr", "1a", 0, 0, 0], ["Zr", "2g", 0, 0, 0.3346], ["Ru", "1d", 0.5, 0.5, 0.5], ["Rh", "2h", 0.5, 0.5, 0.1672]], "relaxed_in": "r²SCAN", "starting_structure": "a calculated one from the Alexandria database"}, "values": {"mean_charges_e": {"Zr": 1.56, "Ru": -1.56, "Rh": -1.56}, "mean_basin_volumes_Å3": {"Zr": 13.4, "Ru": 21.8, "Rh": 21.6}}, "ground_state": {"method": "r²SCAN", "program": "our DFT code", "energy_above_hull_meV_per_atom": 53, "magnetic_order": "none"}, "run_times": {"this_property": ["Our DFT code, r²SCAN single point with Bader charges (6 atoms, 864 k-points): 15 s on 4 vCPUs (AMD EPYC)."]}}